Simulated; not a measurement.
{"formula": "Ba4SrPa3O12", "space_group": "Im-3m", "property": "optical response and colour of a metal", "method": {"name": "r²SCAN", "program": "dft", "known_error": "In our tests on 21 metals, its reflectance near 633 nm missed the measured one by 4 percentage points in the median, but by 19 to 28 in copper, TiN and AuAl₂, and in an earlier test by 38 in VN."}, "notes": ["The spectrum is that of independent particles, without local fields or spin–orbit coupling. The free electrons' damping isn't calculated, but taken as 0.1 eV. The transitions between bands are smeared by 0.1 eV, and their lifetimes, which would smooth peaks and dips, are left out.", "A reflectance is a flat surface's at normal incidence, and the colour is that of its mirror reflection in daylight. They and ε are means over polarisations. The film is free-standing and has that mean ε, and the sunlight is AM1.5G. The sphere is far smaller than the wavelength, and a value for a range is a mean over photon energy.", "These are the figures of the magnetic order that is given, and can change much with that order. The plasma energy and colour can be far off if the moments are false. Correlation, which makes the electrons of a narrow f band heavier, is left out, so the real plasma energies are probably lower. r²SCAN misplaces the f levels of Pa, so the transitions from or to them are unreliable.", "The lowest plasmon is taken as the first energy at which ε₁ rises through zero with an ε₂ under 2, or under 5 if that zero is sharp. The strongest peak of energy loss can lie far higher.", "The remaining notes are on the crystal's structure and ground state.", "Few compounds of Pa have been made, so a missing competing phase is likelier than usual.", "r²SCAN can give a metal moments that are too large, or that the real one lacks, and can choose the wrong order."], "caution": "The crystal's structure or ground state is in some doubt; see the notes after the results.", "structure": {"cell": {"a": 8.972}, "sites": [["Ba", "8c", 0.25, 0.25, 0.25], ["Sr", "2a", 0, 0, 0], ["Pa", "6b", 0, 0.5, 0.5], ["O", "12d", 0.25, 0, 0.5], ["O", "12e", 0.2669, 0, 0]], "relaxed_in": "r²SCAN", "starting_structure": "a calculated one from the Alexandria database"}, "values": {"unscreened_plasma_energy_of_free_electrons_eV": 0.6, "lowest_plasmon_eV": 0.27, "interband_onset_eV": 5.2, "width_of_clear_window_above_plasmon_eV": 4.93, "reflectance_percent": {"450 nm": 12, "550 nm": 12, "633 nm": 12, "650 nm": 12}, "permittivity_at_633_nm": {"ε1": 4.3, "ε2": 0.2}, "interband_ε2": {"0.5 eV": 0.0, "0.75 eV": 0.08, "1 eV": 0.29, "1.25 eV": 0.05, "1.5 eV": 0.07, "2 eV": 0.22, "3 eV": 0.06, "5 eV": 0.39}, "colour_CIELAB": {"L*": 42, "a*": 0, "b*": 0, "C*": 0}, "sunlight_absorbed_by_an_opaque_piece_percent": 88, "daylight_through_a_10_nm_film_percent": 94, "absorption_of_a_small_sphere_in_water_um2_per_um3": {"400 to 700 nm": 0.72, "700 to 1350 nm": 0.3}, "mean_interband_ε2_from_800_to_2500_nm": 0.1}, "ground_state": {"method": "r²SCAN", "program": "dft", "energy_above_hull_meV_per_atom": 44, "magnetic_order": "ferrimagnetic", "kind_of_order_is_decided_in_this_method": false}, "notes_on_the_results": {"notes": ["With the transitions between bands, the lowest plasmon lies at 0.27 eV, where the mean ε₁ rises through zero and ε₂, with the free electrons' part, is 1.5.", "Up to 8 eV, the mean ε₂ of the transitions between bands has local peaks of 0.29 at 1.0 eV, 0.31 at 2.4 eV and 7.2 at 7.2 eV. It first reaches 1 at 5.20 eV. It stays under 1 from the plasmon up to 5.20 eV, which is a clear window of 4.93 eV.", "Between 0.5 and 5 eV, a small sphere of it in water absorbs with its most prominent peak at 2.36 eV, where its cross-section for each volume is 1.3 μm² per μm³ and ε is 4.3 + 0.32i. By 5 eV that cross-section has risen further, to 2.0. The sphere's plasmon needs ε₁ near −3.5 and a small ε₂.", "The remaining notes are on the crystal's structure and ground state.", "The magnetic order is undecided, since the lowest states are too close to rank with confidence.", "The ground state's Fermi level lies less than 0.1 eV above a gap of about 3.5 eV, with 1 electron between them for every 20 atoms. A functional without exact exchange, or a high symmetry, can spread out a carrier that the real crystal traps. r²SCAN puts the filled 5f levels of protactinium too high and the empty ones too low, which can close a gap, and then makes its magnetic order unreliable. Such salts are usually insulators, so the real crystal may well have a gap."]}, "run_times": {"this_property": ["r²SCAN single point with independent-particle optics (20 atoms, 7×7×7 k-mesh, 167 empty bands, k·p interpolation between the k-points, spin-polarised): 32 min on 16 vCPUs (Intel Xeon)."]}}